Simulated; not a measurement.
{"formula": "CaMn2SnO6", "space_group": "R3", "property": "Raman spectrum", "method": {"name": "harmonic modes at Γ, from force constants by displacements in r²SCAN+U, and Born charges and Raman tensors by perturbation theory in PBEsol, with Placzek's formula for a powder's areas at 532 nm and 300 K, off resonance", "program": "The DFT code, with our own scripts for the modes, their symmetries and their areas", "known_error": "In our tests on 11 magnets with a gap, ten of them with a U, half of 62 measured Raman lines were met within 1.2%, and nine in ten within 3.8%."}, "notes": ["Strongest means of largest area. Widths aren't calculated, and a narrow line may stand taller.", "At third order the DFT code takes a magnet only in a GGA without a U, whose gap is usually far too narrow, and the response may then be several times too large. So the lines' areas, the permittivity and any longitudinal frequency are unsettled, and nothing that rests on them counts as a value.", "Only a few kinds of bond are examined in naming a mode's motion, so it may also stretch others.", "Polar modes are given at their transverse frequencies, with only the Raman area that is scattered within about 15 cm⁻¹ of those. Their longitudinal and oblique waves scatter at other frequencies, and are left out of the lines, the total and the shares.", "Scattering by magnons is left out.", "The values leave out spin–orbit coupling.", "The remaining notes are on the crystal's structure and ground state.", "In our tests on oxides, the gap in r²SCAN with a U missed measured ones by 0.5 eV on average, and was about as often too wide as too narrow.", "r²SCAN+U can choose the wrong magnetic order, or give one to a crystal that really has none."], "caution": "Some of these results are doubtful; see the notes after them.", "structure": {"cell": {"a": 5.279, "c": 14.462}, "sites": [["Ca", "3a", 0, 0, 0], ["Mn", "3a", 0, 0, 0.213], ["Mn", "3a", 0, 0, 0.7265], ["Sn", "3a", 0, 0, 0.5197], ["O", "9b", 0.0372, 0.365, 0.7952], ["O", "9b", 0.0766, 0.7392, 0.2825]], "relaxed_in": "r²SCAN+U (U = 1.7 eV on Mn)", "starting_structure": "a calculated one from the Alexandria database"}, "values": {"lines_allowed_by_symmetry": 18, "strongest_line_cm-1": null, "strongest_line_percent_of_area": null, "strongest_line_efficiency_1e-9_per_cm_per_sr": null, "total_efficiency_1e-9_per_cm_per_sr": null, "lines": [{"frequency_cm-1": 172, "symmetry": "A", "area_percent_of_strongest": null, "kinetic_energy_and_motion": "Mn 48%, Sn 19%, O 17%"}, {"frequency_cm-1": 203, "symmetry": "E", "area_percent_of_strongest": null, "kinetic_energy_and_motion": "Mn 62%, Sn 28%"}, {"frequency_cm-1": 214, "symmetry": "A", "area_percent_of_strongest": null, "kinetic_energy_and_motion": "Ca 63%, O 33%"}, {"frequency_cm-1": 222, "symmetry": "A", "area_percent_of_strongest": null, "kinetic_energy_and_motion": "Mn 58%, Sn 39%"}, {"frequency_cm-1": 234, "symmetry": "E", "area_percent_of_strongest": null, "kinetic_energy_and_motion": "O 44%, Ca 43%"}, {"frequency_cm-1": 259, "symmetry": "E", "area_percent_of_strongest": null, "kinetic_energy_and_motion": "O 51%, Ca 29%"}, {"frequency_cm-1": 315, "symmetry": "E", "area_percent_of_strongest": null, "kinetic_energy_and_motion": "O 57%, Mn 19%, Sn 17%"}, {"frequency_cm-1": 343, "symmetry": "E", "area_percent_of_strongest": null, "kinetic_energy_and_motion": "O 57%, Mn 36%"}, {"frequency_cm-1": 344, "symmetry": "A", "area_percent_of_strongest": null, "kinetic_energy_and_motion": "O 94%"}, {"frequency_cm-1": 367, "symmetry": "A", "area_percent_of_strongest": null, "kinetic_energy_and_motion": "O 68%, Mn 27%"}, {"frequency_cm-1": 424, "symmetry": "E", "area_percent_of_strongest": null, "kinetic_energy_and_motion": "O 95%; stretches Mn–O"}, {"frequency_cm-1": 464, "symmetry": "E", "area_percent_of_strongest": null, "kinetic_energy_and_motion": "O 78%, Mn 21%; stretches Mn–O"}, {"frequency_cm-1": 479, "symmetry": "A", "area_percent_of_strongest": null, "kinetic_energy_and_motion": "O 86%; stretches Mn–O"}, {"frequency_cm-1": 495, "symmetry": "E", "area_percent_of_strongest": null, "kinetic_energy_and_motion": "O 91%; stretches Mn–O"}, {"frequency_cm-1": 512, "symmetry": "A", "area_percent_of_strongest": null, "kinetic_energy_and_motion": "O 82%"}, {"frequency_cm-1": 543, "symmetry": "A", "area_percent_of_strongest": null, "kinetic_energy_and_motion": "O 92%; stretches Mn–O"}, {"frequency_cm-1": 598, "symmetry": "E", "area_percent_of_strongest": null, "kinetic_energy_and_motion": "O 96%; stretches Mn–O"}, {"frequency_cm-1": 607, "symmetry": "A", "area_percent_of_strongest": null, "kinetic_energy_and_motion": "O 100%"}], "optical_modes_by_where_symmetry_allows_them": {"Raman and infrared": "9A + 9E"}, "mean_electronic_permittivity_in_PBEsol": null}, "ground_state": {"method": "r²SCAN+U", "program": "dft", "energy_above_hull_meV_per_atom": 58, "magnetic_order": "ferromagnetic"}, "notes_on_the_results": {"notes": ["By the unsettled areas, the line of largest area, at 543 cm⁻¹ and of symmetry A, has an efficiency of 242049 × 10⁻⁹ per cm and steradian, and 24% of the area of all the transverse lines. Together, they have 1014121 × 10⁻⁹ per cm and steradian.", "The line at 172 cm⁻¹ is 72% as strong as the strongest, so the calculation's error could make them change places.", "In the vibration at 543 cm⁻¹, with the largest move of an atom taken as 0.1 Å, the first-order changes of length include −0.08 to +0.11 Å for Mn–O (1.90 to 2.25 Å long, and changing most at 1.90), −0.04 to +0.02 Å for Sn–O (2.06 to 2.11 Å long, and changing most at 2.11) and −0.03 Å for Ca–O (2.28 to 2.44 Å long).", "For the three strongest lines by the unsettled areas, the sites with at least 15% of the kinetic energy are: O2 (86%) in the A line at 543 cm⁻¹; Mn2 (29%), Sn (19%), Mn1 (19%) and Ca (15%) in the A line at 172 cm⁻¹; O1 (83%) in the A line at 479 cm⁻¹. An element's sites are numbered in the structure's order.", "With a least direct gap of only 0.64 eV in PBEsol, the Raman strengths are rough, and in our test a gap of 1.2 eV gave ZnO the wrong strongest line. They grow fast as a gap narrows, so any error in the gap shows in them, and a laser of 2.33 eV that is near the real gap, or above it, gives other strengths, by resonance.", "A separate calculation of its harmonic spectrum, by frozen waves, found no imaginary mode at its own wavevectors."]}, "run_times": {"this_property": ["r²SCAN+U finite-difference Γ-point phonons with their ground state (10 atoms, 6×6×6 k-mesh, spin-polarised): 4.8 min on 16 vCPUs (Intel Xeon).", "PBEsol single point, 4 runs (10 atoms, spin-polarised): from 8 s (98 k-points) to 28 s (7×7×7 k-mesh) on 4 vCPUs (Intel Xeon), summing to 68 s.", "PBEsol DFPT Raman tensors and χ⁽²⁾ with their ground state (10 atoms, 5×5×5 k-mesh, 10×10×10 k-mesh for the field's response in a reduced basis, spin-polarised): 39 min on 16 vCPUs (Intel Xeon).", "PBEsol DFPT permittivity and Born charges with their ground state (10 atoms, 6×6×6 k-mesh, further k-points of its own for the field's response, spin-polarised): 1.8 min on 16 vCPUs (Intel Xeon).", "PBEsol single point with band energies (10 atoms, 7×7×7 k-mesh, bands at 175 k-points, spin-polarised): 23 s on 16 vCPUs (Intel Xeon).", "PBEsol single point with band energies (10 atoms, 7×7×7 k-mesh, bands at 11 k-points, spin-polarised): 26 s on 4 vCPUs (Intel Xeon).", "Together these used 12 vCPU-hours."]}}